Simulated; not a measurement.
{"material": "amorphous La₀.₆Hf₀.₄O₁.₇ on GaN", "family": "amorphous insulators on GaN and silicon carbide", "design": {"channel": "GaN", "host": "La", "guest": "Hf", "share": 0.4, "nitrogen": 0}, "what": "one cell of amorphous La₀.₆Hf₀.₄O₁.₇", "formula": "Hf15La22O63", "method": "Quenched from the melt with the learned potential PET-MAD, which also gave the vibrations, and relaxed with its cell in r²SCAN (our DFT code). The gap with vibrations is from one snapshot, so its difference from the gap at rest is noisy. A gap is at Γ. It passes over one filled level for every 20 anions, and up to as many empty ones that are spread over fewer than ten atoms. The optical permittivity is from r²SCAN in VASP.", "check_against_measurements": {"summary": "Barriers for holes were compared with 18 photoemission values from three groups, mostly of simple oxides on GaN. A change of insulator within one group's values was 0.63 eV off, against 1.03 eV for predicting no change, but among the metal oxides alone it was hardly better than predicting no change. Barriers for electrons failed the same check (1.6 eV off, no better than no change), and oxynitrides, the interface's own dipole and the other properties are unchecked.", "properties": {"barrier for holes": {"bar": "missed, with an error in a change of 0.63 eV, where 0.5 was allowed and predicting no change gives 1.03", "least_change_taken_as_resolved": "0.65 eV"}}, "failed": {"barrier for electrons": "an error in a change of 1.63 eV, against a bar of 0.50 and 1.60 for predicting no change"}}, "known_limit": "Against 12 measured cases on GaN and SiC, ten of this method's conduction edges were within about 0.8 eV, as often high as low. MgO's was about 3 eV too low, and that of an oxide of Al and Ti 1.5 eV too high. So a change in the barrier for electrons between insulators was no better than predicting none.", "caveats": ["By our own rule, a cell is partly crystallised if its cations' strongest Bragg peak is over half a perfect crystal's. Glassy ones have 0.15 to 0.4 of it, and some lie between.", "The hybrid's gaps of these glasses can miss those of real films by about 2 eV either way. Silica's is 9.9 eV against a measured 8.9 (Afanas'ev and Stesmans, 2000), and MgO's barriers on GaN are 2.3 eV for holes and 0.1 for electrons, against a measured 1.2 and 2.8 (Supardan and colleagues, 2019)."], "quench_ps": 13.8, "partly_crystallised": true, "density_g_cm3": 7.262, "optical_permittivity_zz": 4.147, "gap_ev": {"r2scan": 4.226, "hse06": 5.288, "dielectric_dependent_pbe0": 5.948, "dielectric_dependent_pbe0_with_vibrations": 5.666}, "cations": {"Hf": {"anions_around": 6.133, "median_bond_angstrom": 2.095}, "La": {"anions_around": 6.727, "median_bond_angstrom": 2.465}}, "largest_force_left_ev_angstrom": 0.048, "structure_from_learned_potential": {"lattice_angstrom": [[11.528, 0.0, 0.0], [0.0, 11.528, 0.0], [0.0, 0.0, 11.528]], "sites_fractional": [["La", 0.3495, 0.3125, 0.9298], ["La", 0.1722, 0.8227, 0.1943], ["O", 0.0419, 0.4983, 0.6024], ["Hf", 0.4652, 0.4295, 0.1873], ["Hf", 0.8647, 0.837, 0.2307], ["O", 0.2341, 0.5933, 0.7774], ["La", 0.0135, 0.3295, 0.4502], ["Hf", 0.5255, 0.1449, 0.2143], ["O", 0.1224, 0.9783, 0.3536], ["O", 0.623, 0.4644, 0.4748], ["La", 0.6981, 0.6212, 0.3984], ["O", 0.2272, 0.6452, 0.2374], ["O", 0.9904, 0.7945, 0.5819], ["Hf", 0.01, 0.9582, 0.4944], ["O", 0.7151, 0.8239, 0.3388], ["O", 0.6551, 0.1829, 0.0992], ["O", 0.8782, 0.9774, 0.3671], ["La", 0.16, 0.4679, 0.1873], ["O", 0.4145, 0.2653, 0.1303], ["O", 0.1834, 0.3042, 0.5648], ["Hf", 0.7534, 0.3212, 0.1674], ["La", 0.1933, 0.1375, 0.6988], ["O", 0.7036, 0.4815, 0.7197], ["O", 0.8931, 0.6367, 0.7618], ["O", 0.8291, 0.3432, 0.5521], ["O", 0.6913, 0.7575, 0.6901], ["O", 0.2546, 0.8032, 0.9975], ["O", 0.5232, 0.6804, 0.5133], ["La", 0.3836, 0.9565, 0.9287], ["O", 0.5823, 0.3009, 0.2959], ["La", 0.7639, 0.06, 0.9714], ["O", 0.0001, 0.1269, 0.5445], ["Hf", 0.519, 0.8049, 0.6368], ["O", 0.9961, 0.819, 0.0826], ["Hf", 0.0203, 0.6426, 0.4597], ["La", 0.3185, 0.9674, 0.4558], ["La", 0.3428, 0.6334, 0.4051], ["La", 0.3531, 0.6406, 0.9379], ["O", 0.6054, 0.4113, 0.0778], ["Hf", 0.6826, 0.3044, 0.4524], ["O", 0.004, 0.8221, 0.8303], ["O", 0.7849, 0.7112, 0.1433], ["La", 0.6832, 0.377, 0.8818], ["La", 0.3639, 0.2942, 0.4651], ["Hf", 0.6926, 0.5669, 0.1096], ["La", 0.9567, 0.1161, 0.234], ["O", 0.8196, 0.4456, 0.0387], ["O", 0.3828, 0.138, 0.8303], ["O", 0.5654, 0.9435, 0.5394], ["O", 0.6899, 0.618, 0.9399], ["O", 0.9871, 0.7595, 0.3308], ["O", 0.6943, 0.1752, 0.8098], ["O", 0.6129, 0.0269, 0.3087], ["O", 0.8984, 0.3563, 0.781], ["O", 0.1789, 0.2923, 0.0495], ["O", 0.8196, 0.257, 0.3196], ["O", 0.5398, 0.2839, 0.5668], ["La", 0.5206, 0.5069, 0.6525], ["Hf", 0.8647, 0.4922, 0.6652], ["O", 0.191, 0.9785, 0.8403], ["O", 0.753, 0.4815, 0.2535], ["La", 0.9296, 0.6634, 0.9661], ["O", 0.3527, 0.8368, 0.6163], ["O", 0.0613, 0.525, 0.0162], ["O", 0.7097, 0.1384, 0.5222], ["O", 0.1066, 0.2598, 0.2851], ["La", 0.5361, 0.8436, 0.207], ["O", 0.4887, 0.4152, 0.8327], ["O", 0.7784, 0.8602, 0.8748], ["O", 0.8571, 0.5978, 0.5167], ["O", 0.3519, 0.1208, 0.584], ["O", 0.9529, 0.0756, 0.8757], ["O", 0.3347, 0.4807, 0.5692], ["O", 0.1816, 0.6833, 0.5093], ["O", 0.3543, 0.4852, 0.0672], ["O", 0.3469, 0.4397, 0.3145], ["O", 0.4893, 0.6871, 0.7795], ["O", 0.1572, 0.9627, 0.5899], ["Hf", 0.8587, 0.808, 0.7129], ["La", 0.241, 0.1541, 0.181], ["O", 0.3719, 0.8283, 0.3107], ["O", 0.4466, 0.0157, 0.1183], ["O", 0.3819, 0.1337, 0.3312], ["O", 0.5181, 0.7949, 0.0042], ["Hf", 0.1951, 0.4566, 0.6718], ["O", 0.0484, 0.5063, 0.3579], ["La", 0.0083, 0.339, 0.9523], ["Hf", 0.7122, 0.9789, 0.4472], ["La", 0.1722, 0.7841, 0.6953], ["Hf", 0.056, 0.9516, 0.9414], ["O", 0.1143, 0.0248, 0.0922], ["O", 0.8806, 0.2261, 0.0813], ["O", 0.5451, 0.6016, 0.2101], ["O", 0.8352, 0.9793, 0.1377], ["Hf", 0.6283, 0.7654, 0.869], ["O", 0.8331, 0.952, 0.6014], ["O", 0.1851, 0.3367, 0.7993], ["La", 0.8521, 0.1664, 0.6773], ["La", 0.5328, 0.1134, 0.6826], ["O", 0.5366, 0.9182, 0.7908]]}, "structure_after_r2scan": {"lattice_angstrom": [[11.676, 0.088, 0.106], [0.088, 11.607, -0.051], [0.106, -0.051, 11.375]], "sites_fractional": [["La", 0.3417, 0.3216, 0.9252], ["La", 0.1741, 0.821, 0.1957], ["O", 0.0315, 0.4811, 0.6041], ["Hf", 0.4641, 0.435, 0.1875], ["Hf", 0.8692, 0.8352, 0.2299], ["O", 0.2318, 0.5957, 0.7827], ["La", 0.0158, 0.3226, 0.4553], ["Hf", 0.5242, 0.149, 0.2125], ["O", 0.1254, 0.973, 0.3508], ["O", 0.6413, 0.4646, 0.4815], ["La", 0.7056, 0.6221, 0.3967], ["O", 0.2022, 0.6483, 0.2758], ["O", 0.9997, 0.7938, 0.5811], ["Hf", 0.0121, 0.9556, 0.4942], ["O", 0.7169, 0.8271, 0.3372], ["O", 0.655, 0.1861, 0.0966], ["O", 0.8808, 0.9785, 0.3652], ["La", 0.1586, 0.4705, 0.1941], ["O", 0.4142, 0.2721, 0.1291], ["O", 0.1884, 0.3075, 0.5607], ["Hf", 0.7527, 0.3207, 0.166], ["La", 0.1942, 0.1402, 0.7002], ["O", 0.7024, 0.4851, 0.7263], ["O", 0.8925, 0.6353, 0.7619], ["O", 0.829, 0.3386, 0.5534], ["O", 0.6929, 0.7631, 0.6809], ["O", 0.2706, 0.7967, 0.0038], ["O", 0.5323, 0.676, 0.5066], ["La", 0.3826, 0.9566, 0.9307], ["O", 0.5768, 0.3025, 0.3005], ["La", 0.7634, 0.0595, 0.9713], ["O", 0.0035, 0.1241, 0.5476], ["Hf", 0.5188, 0.8037, 0.6278], ["O", 0.9998, 0.8184, 0.0834], ["Hf", 0.0211, 0.6357, 0.4585], ["La", 0.3178, 0.9718, 0.451], ["La", 0.3415, 0.64, 0.4196], ["La", 0.3632, 0.6356, 0.9309], ["O", 0.6061, 0.4137, 0.0804], ["Hf", 0.6845, 0.3024, 0.4535], ["O", 0.002, 0.8217, 0.8297], ["O", 0.7939, 0.7036, 0.149], ["La", 0.679, 0.3736, 0.8821], ["La", 0.3685, 0.2964, 0.4644], ["Hf", 0.6943, 0.5673, 0.1083], ["La", 0.956, 0.1158, 0.231], ["O", 0.8157, 0.4439, 0.0322], ["O", 0.3751, 0.1414, 0.8334], ["O", 0.5659, 0.9437, 0.5351], ["O", 0.6891, 0.6266, 0.9412], ["O", 0.985, 0.761, 0.3367], ["O", 0.6892, 0.1725, 0.81], ["O", 0.6137, 0.0323, 0.3065], ["O", 0.8903, 0.3538, 0.7841], ["O", 0.1769, 0.2972, 0.0487], ["O", 0.8143, 0.2528, 0.318], ["O", 0.5403, 0.2875, 0.5695], ["La", 0.5251, 0.5054, 0.6505], ["Hf", 0.8612, 0.489, 0.6661], ["O", 0.189, 0.9713, 0.84], ["O", 0.7528, 0.4791, 0.252], ["La", 0.9297, 0.664, 0.9665], ["O", 0.3525, 0.8139, 0.5874], ["O", 0.055, 0.525, 0.0264], ["O", 0.7082, 0.1369, 0.5258], ["O", 0.1062, 0.2561, 0.2829], ["La", 0.5363, 0.846, 0.2075], ["O", 0.4844, 0.429, 0.8411], ["O", 0.7765, 0.8623, 0.8688], ["O", 0.8602, 0.6045, 0.5208], ["O", 0.3532, 0.1208, 0.5845], ["O", 0.9519, 0.0753, 0.8735], ["O", 0.3429, 0.4775, 0.5741], ["O", 0.1744, 0.6392, 0.5401], ["O", 0.3506, 0.4931, 0.0733], ["O", 0.3497, 0.4486, 0.3197], ["O", 0.4936, 0.6901, 0.7731], ["O", 0.1597, 0.9614, 0.5886], ["Hf", 0.8598, 0.8043, 0.7075], ["La", 0.2422, 0.1563, 0.1751], ["O", 0.369, 0.8272, 0.3058], ["O", 0.4471, 0.0215, 0.117], ["O", 0.3791, 0.1359, 0.3281], ["O", 0.5291, 0.8101, 0.0026], ["Hf", 0.1928, 0.4674, 0.6636], ["O", 0.0316, 0.4973, 0.3561], ["La", 0.0053, 0.344, 0.9521], ["Hf", 0.7132, 0.9805, 0.4428], ["La", 0.1728, 0.7844, 0.6973], ["Hf", 0.0516, 0.9523, 0.9406], ["O", 0.1165, 0.0246, 0.0894], ["O", 0.8803, 0.2263, 0.0793], ["O", 0.5474, 0.6057, 0.2082], ["O", 0.8403, 0.977, 0.1329], ["Hf", 0.6305, 0.7684, 0.8627], ["O", 0.8387, 0.9497, 0.5974], ["O", 0.1821, 0.3455, 0.7944], ["La", 0.8506, 0.164, 0.6776], ["La", 0.5322, 0.112, 0.6812], ["O", 0.5256, 0.9189, 0.7813]]}, "run_times": ["r²SCAN and HSE06 on the channel's crystal in our DFT code (4 atoms): 11 s on 16 vCPUs (Intel Xeon).", "melt, quench and vibrations of the glass with PET-MAD, 6 runs (100 atoms): 1,805 to 3,463 s each on 4 vCPUs (AMD EPYC).", "r²SCAN relaxation of the glass in our DFT code, 6 runs (100 atoms): 272 to 474 s each on 16 vCPUs (AMD EPYC, Intel Xeon).", "levels of the glass in our DFT code, once with HSE06 and twice with dielectric-dependent PBE0, 6 runs (100 atoms): 453 to 999 s each on 16 vCPUs (AMD EPYC, Intel Xeon).", "melt and quench of the insulator on the channel with PET-MAD, 10 runs (277 atoms): 908 to 1,810 s each on 16 vCPUs (AMD EPYC, Intel Xeon).", "r²SCAN relaxation of the stack in our DFT code, 10 runs (367 atoms): 410 to 1,238 s each on 16 vCPUs (AMD EPYC, Intel Xeon)."]}